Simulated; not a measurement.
{"formula": "CsGaHP3O10", "space_group": "P2/c", "property": "Bader charges", "method": {"name": "r²SCAN, with Bader's analysis of the density", "program": "our DFT code", "known_error": "In our tests on over 100 crystals, our DFT code's and VASP's mean charges of an element differed by 0.01 e in the median, and by about 0.3 e at most, in perchlorates, where our DFT code's match a calculation with all the electrons."}, "notes": ["Sites are numbered by element in the order of the structure's list, and are given only where an element's atoms differ by 0.05 e or more.", "A Bader charge is not an oxidation state: in a salt it's usually smaller, and in an alloy it also counts how the atoms share the space.", "Our own script averages the atoms' charges, and gives any maximum of the density on a bond between two like atoms of a non-metal or metalloid to those atoms.", "The remaining notes are on the crystal's structure and ground state.", "The gap in r²SCAN is typically 20 to 30% too narrow, by our tests."], "values": {"mean_charges_e": {"Cs": 0.93, "Ga": 2.15, "H": 0.68, "P": 3.89, "O": -1.54}, "charges_of_unlike_sites_e": {"O1": -1.53, "O2": -1.53, "O3": -1.53, "O4": -1.61, "O5": -1.52}, "mean_basin_volumes_Å3": {"Cs": 37.2, "Ga": 6.6, "H": 1.1, "P": 2.8, "O": 16.5}}, "structure": {"cell": {"a": 8.82, "b": 4.989, "c": 11.838, "beta": 117.06}, "sites": [["Cs", "2e", 0, 0.4893, 0.25], ["Ga", "2b", 0.5, 0.5, 0], ["H", "2a", 0, 0, 0], ["P", "2f", 0.5, 0.2609, 0.25], ["P", "4g", 0.2771, 0.0003, 0.0058], ["O", "4g", 0.0868, 0.0569, 0.9506], ["O", "4g", 0.3081, 0.2948, 0.496], ["O", "4g", 0.3552, 0.185, 0.9455], ["O", "4g", 0.3563, 0.0659, 0.1559], ["O", "4g", 0.4226, 0.4146, 0.3195]], "relaxed_in": "r²SCAN", "starting_structure": "a measured one from the Crystallography Open Database"}, "ground_state": {"method": "r²SCAN", "program": "our DFT code", "energy_above_hull_meV_per_atom": 0, "magnetic_order": "none"}, "notes_on_the_results": {"notes": ["The basins leave out 6% of the cell, where the density is under 0.001 electrons per bohr³."]}, "run_times": {"this_property": ["Our DFT code, r²SCAN single point with Bader charges (32 atoms, 96 k-points): 20 s on 16 vCPUs (AMD EPYC)."]}}